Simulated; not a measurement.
{"formula": "Rb2LiPBr6", "space_group": "Fm-3m", "property": "spin–orbit splittings at the band edges", "method": {"name": "r²SCAN with spin–orbit coupling", "program": "dft", "known_error": "In our tests on 11 semiconductors with no atom heavier than tellurium, r²SCAN's split-off energies were typically 5% under the measured ones (in Carrier and Wei, arXiv:cond-mat/0403409), while its gaps are usually too narrow, and its spin splittings have had only one test against measurement (Sakano et al., arXiv:1205.3005)."}, "notes": ["The bands, and so the gap, were made self-consistent with spin–orbit coupling, with no atom moved.", "The crystal has an inversion, which with time reversal keeps every level twofold, so no band's spins are split.", "The remaining notes are on the crystal's structure and ground state.", "The gap of a halide in r²SCAN+rVV10 is typically 25 to 35% too narrow, by our tests."], "structure": {"cell": {"a": 10.501}, "sites": [["Rb", "8c", 0.25, 0.25, 0.25], ["Li", "4a", 0, 0, 0], ["P", "4b", 0.5, 0.5, 0.5], ["Br", "24e", 0.256, 0, 0]], "relaxed_in": "r²SCAN+rVV10", "starting_structure": "a calculated one from the Alexandria database"}, "values": {"r²SCAN_gap_without_the_coupling_eV": 2.15, "r²SCAN_gap_with_the_coupling_eV": 2.12, "valence_top_at": "X", "conduction_bottom_at": "L", "valence_spin_splitting_meV": 0, "valence_spin_splitting_coefficient_α_eV_Å": 0, "conduction_spin_splitting_meV": 0, "conduction_spin_splitting_coefficient_α_eV_Å": 0}, "ground_state": {"method": "r²SCAN+rVV10", "program": "dft", "energy_above_hull_meV_per_atom": 46, "magnetic_order": "none"}, "notes_on_the_results": {"notes": ["Without the coupling, neither edge is a threefold level that lies clear of the other bands, so no split-off energy is given."]}, "run_times": {"this_property": ["r²SCAN single point, 2 runs (10 atoms): 5 s (3×3×3 k-mesh) and 9 s (5×5×5 k-mesh) on 4 vCPUs (Intel Xeon).", "r²SCAN single point with band energies, 2 runs (10 atoms, 3×3×3 k-mesh): 6 s (bands at 6 k-points) and 15 s (bands at 22 k-points) on 4 vCPUs (Intel Xeon).", "r²SCAN+SOC single point with band energies (10 atoms, 3×3×3 k-mesh, with a search for the band edges over many further k-points): 5 s on 16 vCPUs (Intel Xeon).", "Together these used 3.7 vCPU-minutes."]}}